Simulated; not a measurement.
{"formula": "Pb3Ti2O7", "space_group": "I4/mmm", "property": "dielectric response", "method": {"name": "r²SCAN perturbation theory, at 0 K", "program": "dft", "known_error": "In our tests of r²SCAN on salts of Pb or Bi, without spin–orbit coupling, no electronic permittivity under 10 was compared with a measurement."}, "notes": ["The indices and the reflectance, at normal incidence, hold well below the gap and above the vibrations, and the polarisability is by Clausius and Mossotti's relation. A single permittivity is a mean over directions, and the single index and the reflectance follow from the mean electronic permittivity. The principal indices are listed lowest first, and the birefringence is their spread.", "Tensors have x along a and y in the plane of a and b, and a Born tensor is that of the atom at its site's listed position, with a row for each direction of the field. An element's sites are numbered in the structure's order.", "The listed frequencies are harmonic, at Γ and transverse, with each degenerate set given once, and a negative one is imaginary. Stability away from Γ wasn't calculated.", "The remaining notes are on the crystal's structure and ground state.", "The gap in r²SCAN is typically 20 to 30% too narrow, by our tests."], "values": {"static_permittivity": null, "electronic_permittivity": 7.39, "ionic_permittivity": null, "refractive_index": 2.72, "principal_refractive_indices": [2.677, 2.739, 2.739], "birefringence": 0.062, "reflectance_below_the_gap": 0.214, "electronic_polarisability_Å3_per_formula_unit": 25.9, "static_permittivity_tensor": null, "electronic_permittivity_tensor": [[7.5, 0, 0], [0, 7.5, 0], [0, 0, 7.17]], "born_charges_e": [{"site": "Pb1", "mean": 3.85, "tensor": [[3.95, 0, 0], [0, 3.95, 0], [0, 0, 3.63]]}, {"site": "Pb2", "mean": 3.81, "tensor": [[3.66, 0, 0], [0, 3.66, 0], [0, 0, 4.12]]}, {"site": "Ti", "mean": 6.58, "tensor": [[6.81, 0, 0], [0, 6.81, 0], [0, 0, 6.11]]}, {"site": "O1", "mean": -3.61, "tensor": [[-2.72, 0, 0], [0, -2.72, 0], [0, 0, -5.39]]}, {"site": "O2", "mean": -3.43, "tensor": [[-2.8, 0, 0], [0, -2.8, 0], [0, 0, -4.7]]}, {"site": "O3", "mean": -3.54, "tensor": [[-5.67, 0, 0], [0, -2.62, 0], [0, 0, -2.33]]}], "infrared_active_frequencies_cm-1": [-138, -32, -17, 103, 131, 201, 258, 258, 456, 498, 630], "permittivity_that_each_adds": null, "other_optical_frequencies_cm-1": [-100, 75, 91, 126, 214, 217, 265, 281, 440, 487, 557], "highest_polar_longitudinal_frequency_cm-1": 645}, "structure": {"cell": {"a": 3.923, "c": 20.747}, "sites": [["Pb", "2a", 0, 0, 0], ["Pb", "4e", 0, 0, 0.1857], ["Ti", "4e", 0, 0, 0.4034], ["O", "2b", 0, 0, 0.5], ["O", "4e", 0, 0, 0.3096], ["O", "8g", 0, 0.5, 0.0958]], "relaxed_in": "r²SCAN", "starting_structure": "a calculated one from the Alexandria database"}, "ground_state": {"method": "r²SCAN", "program": "dft", "energy_above_hull_meV_per_atom": 67, "magnetic_order": "none"}, "notes_on_the_results": {"notes": ["The static permittivity is too unsure to count as a result. A vibration at Γ is imaginary, at 138i cm⁻¹, so in r²SCAN the crystal would distort, unless zero-point motion or heat holds it. The ions' response holds only at a minimum. Moving the atoms along the vibration at 138i cm⁻¹ would lower the space group to Imm2 or Fmm2, or further, depending on how its components are combined. From the electrons and the real vibrations alone, the static permittivity would be 29.6 in the plane of a and b and 28.2 along c, with a mean of 29.2.", "The lowest optical vibration's kinetic energy is 86% O and 11% Pb, and the highest one's 99% O.", "By site, the lowest vibration's kinetic energy is 41% O3, 30% O2 and 15% O1.", "The structure's symmetry forbids piezoelectricity."]}, "run_times": {"this_property": ["r²SCAN DFPT Γ-point phonons, permittivity and Born charges with their ground state (12 atoms, 100 k-points, further k-points of its own for the field's response): 32 s on 16 vCPUs (AMD EPYC)."]}}